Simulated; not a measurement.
{"formula": "SbSeI", "space_group": "Pnma", "property": "relaxed structure and ground state", "method": {"name": "LAK", "program": "VASP 6.6.1", "in_general": "The crystal is relaxed with density functional theory in VASP, a plane-wave PAW code, using LAK, a meta-GGA functional, with spin. DFT starts from a learned potential's guess (PET-MAD or PET-OMat) where that lies near the starting structure, and from the starting structure too where the guess goes far. A few collinear magnetic orders are tried wherever a moment survives, and the relaxation keeps the starting symmetry unless such an order lowers it. All this is at 0 K, for perfectly ordered crystals, without zero-point energy, spin–orbit coupling, a Hubbard U or long-range dispersion forces. VASP gives the energies, forces and stresses, and our own optimiser moves the atoms and the cell, with the stress corrected for the finite cutoff.", "caveats": ["Spin–orbit coupling, which is left out, may narrow this gap. In our tests on 207 iodides, pooled over methods from PBE and r²SCAN to hybrids and G₀W₀, it took 0.2 eV off the gap in the median, and up to 0.5."]}, "values": {"volume_Å3_per_atom": 35.94, "density_g_per_cm3": 5.05, "formation_energy_eV_per_atom": -0.302, "band_gap_eV": 1.76, "least_direct_gap_eV": 1.81, "magnetic_order": "none"}, "structure": {"cell": {"a": 9.303, "b": 4.262, "c": 10.878}, "sites": [["Sb", "4c", 0.1024, 0.25, 0.1303], ["Se", "4c", 0.3399, 0.25, 0.4613], ["I", "4c", 0.0165, 0.25, 0.6764]], "relaxed_in": "LAK", "starting_structure": "a measured one from the Crystallography Open Database", "before_relaxation": {"space_group": "Pnma", "cell": {"a": 8.698, "b": 4.127, "c": 10.412}, "sites": [["Sb", "4c", 0.1183, 0.25, 0.1285], ["Se", "4c", 0.3346, 0.25, 0.4518], ["I", "4c", 0.0156, 0.25, 0.6735]]}}, "measured": ["Measured at an unlisted temperature: a = 8.698 Å, b = 4.127 Å and c = 10.412 Å (Ibanez et al., Journal of Solid State Chemistry, 1983; COD 1008204). The relaxed volume is 15.4% larger. In the measured cell, the relaxed fractional coordinates put every atom within 0.14 Å of its measured place."], "notes_on_the_results": {"notes": ["Relaxed SbSeI: space group Pnma, 12 atoms in the primitive cell, 35.94 Å³ per atom, 5.05 g/cm³", "Neighbours: Sb has 3 Se (1 at 2.64 and 2 at 2.86 Å) and 2 I at 3.19 Å. Se has 3 Sb (1 at 2.64 and 2 at 2.86 Å). I has 2 Sb at 3.19 Å (84° apart).", "The strongest bonds, judged by their lengths, form chains, and the shortest contact between those is Se–I at 3.81 Å.", "Formation energy: −0.302 eV per atom, from rhombohedral Sb (space group R-3m), trigonal Se (space group P3_121) and solid I₂ (space group Cmce).", "Magnetism: no moments survive from a start with parallel spins.", "Band gap (LAK): 1.76 eV, indirect, from a point near k = (0.01, 0, 0.43) to the zone-boundary point k = (0.5, 0, 0.5). The least direct gap is 1.81 eV, at a point near k = (0.29, 0, 0.39). Spin–orbit coupling, which is left out, may narrow this gap. In our tests on 207 iodides, pooled over methods from PBE and r²SCAN to hybrids and G₀W₀, it took 0.2 eV off the gap in the median, and up to 0.5. Here k is in the reciprocal axes of the conventional cell."]}, "run_times": {"this_calculation": ["VASP, LAK single point (12 atoms, 12 k-points, spin-polarised, light settings): 3.9 min on 4 vCPUs (AMD EPYC).", "The learned potential PET-OMat, finite-difference Hessian to precondition DFT's relaxation, 2 runs (12 atoms): 11 to 12 s each on 4 vCPUs (Intel Xeon).", "VASP, LAK relaxation (12 atoms, 12 k-points, 10 steps): 20 min on 4 vCPUs (AMD EPYC).", "VASP, LAK relaxation (12 atoms, 60 k-points, 4 steps): 8.2 min on 16 vCPUs (Intel Xeon).", "VASP, LAK single point with band energies (12 atoms, 24 k-points, bands at 183 k-points): 17 min on 16 vCPUs (Intel Xeon).", "Together these used 8.3 vCPU-hours."]}}